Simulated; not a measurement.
{"formula": "YCuO2", "space_group": "R-3m", "property": "Seebeck coefficient against doping and temperature", "of": {"carriers": "electrons"}, "method": {"name": "Boltzmann equation at a constant relaxation time, on r²SCAN's bands with spin–orbit coupling", "program": "The DFT code and BoltzTraP2 26.3.1"}, "notes": ["BoltzTraP2 interpolated the bands from 271 k-points that symmetry leaves distinct, and misses further points near the edges by about 1 meV.", "Each mass is that of one parabolic band with as many electrons and the same conductivity or Seebeck coefficient.", "The values without an axis are for grains of all orientations side by side.", "While one sign of carrier conducts, the coefficient depends on how the relaxation time changes with energy, and not on its length. The second set of values has scattering in proportion to the density of states, which in doped crystals missed measurements by more, nearly always falling short, and sometimes had the wrong sign.", "Doping only moves the Fermi level in the static crystal's bands, which is crude at 10²¹ per cm³. Phonon drag and polarons are left out, and whether the crystal can be so doped or so heated isn't calculated.", "The remaining notes are on the crystal's structure and ground state.", "r²SCAN binds monovalent Cu in oxides too weakly against divalent Cu and the metal, by about 0.1 eV for each Cu atom in our test against measurement. So it makes Cu₂O unstable against CuO and Cu, though the real one is stable.", "r²SCAN puts Cu's and Ag's filled d levels too high, so such a compound's gap is typically 0.8 to 1.5 eV too narrow, and can close."], "caution": "Some of these results are doubtful; see the notes after them.", "values": {"net_doping_per_cm3": [1e+18, 1e+19, 1e+20, 1e+21], "seebeck_coefficient_microvolt_per_K": {"300 K": [-556, -359, -174, -57], "600 K": [-654, -456, -264, -108], "900 K": [-716, -518, -323, -150]}, "seebeck_coefficient_with_scattering_by_density_of_states_microvolt_per_K": {"300 K": [-502, -306, -128, -23], "600 K": [-591, -393, -202, -51], "900 K": [-645, -447, -252, -81]}, "seebeck_coefficient_by_axis_microvolt_per_K": {"a": {"300 K": [-555, -358, -172, -54], "600 K": [-651, -453, -260, -103], "900 K": [-711, -513, -317, -144]}, "c": {"300 K": [-559, -362, -177, -63], "600 K": [-662, -465, -272, -117], "900 K": [-727, -529, -334, -160]}}, "conductivity_over_relaxation_time_1e18_per_ohm_m_s": {"300 K": [0.04, 0.4, 3.9, 34], "600 K": [0.037, 0.37, 3.6, 32], "900 K": [0.033, 0.33, 3.3, 29]}, "conductivity_over_relaxation_time_by_axis_1e18_per_ohm_m_s": {"a": {"300 K": [0.043, 0.42, 4.2, 34], "600 K": [0.039, 0.39, 3.8, 32], "900 K": [0.034, 0.34, 3.4, 29]}, "c": {"300 K": [0.034, 0.34, 3.4, 32], "600 K": [0.033, 0.33, 3.3, 31], "900 K": [0.031, 0.31, 3.1, 29]}}, "fermi_level_above_the_conduction_band_bottom_eV": {"300 K": [-0.1, -0.04, 0.03, 0.19], "600 K": [-0.26, -0.14, -0.01, 0.18], "900 K": [-0.45, -0.27, -0.09, 0.15]}, "conductivity_mass_in_electron_masses": {"300 K": [0.71, 0.71, 0.72, 0.84], "600 K": [0.77, 0.77, 0.78, 0.88], "900 K": [0.85, 0.85, 0.86, 0.96]}, "seebeck_mass_in_electron_masses": {"300 K": [1.6, 1.6, 1.6, 1.9], "600 K": [1.7, 1.7, 1.8, 2.0], "900 K": [1.9, 1.9, 1.9, 2.0]}, "highest_power_factor_over_relaxation_time_1e10_W_per_m_K2_s": {"300 K": 12, "600 K": 37, "900 K": 66}, "doping_at_that_power_factor_per_cm3": {"300 K": 2e+20, "600 K": 7e+20, "900 K": 1e+21}, "seebeck_coefficient_at_that_power_factor_microvolt_per_K": {"300 K": -130, "600 K": -124, "900 K": -150}, "gap_of_these_bands_eV": 2.89}, "structure": {"cell": {"a": 3.533, "c": 17}, "sites": [["Y", "3a", 0, 0, 0], ["Cu", "3b", 0, 0, 0.5], ["O", "6c", 0, 0, 0.3936]], "relaxed_in": "r²SCAN", "starting_structure": "a calculated one from the Materials Project"}, "ground_state": {"method": "r²SCAN", "program": "dft", "energy_above_hull_meV_per_atom": 21, "magnetic_order": "none"}, "notes_on_the_results": {"notes": ["The bands have a gap of 2.89 eV, against a gap of 2.92 eV without spin–orbit coupling.", "Within 0.3 eV of their bottom, the conduction bands have minima at the zone-boundary point k = (0.5, 0, 0.5) (3 valleys) and at Γ (one valley, 0.13 eV higher). Here k is in the reciprocal axes of the conventional cell. Valleys with a barrier of under 15 meV between them count as one.", "The highest power factor is sought among the dopings of 10¹⁷ to 10²¹ per cm³ that give the coefficient the carriers' own sign, and leave the Fermi level within 0.5 eV of the gap. At 900 K it is still rising at one of those limits."], "on_the_method": {"known_error": "In our only tests with gaps over 1 eV in r²SCAN, on three oxides and TiCoSb, whose gaps reach 2.2 eV, it fell short of all 14 measured coefficients, typically by a third."}}, "run_times": {"this_property": ["r²SCAN+SOC single point with band energies, 2 runs (4 atoms, 196 k-points): 5 s (bands at 41 k-points) and 10 s (bands at 88 k-points) on 4 vCPUs (AMD EPYC).", "r²SCAN+SOC single point with band energies (4 atoms, 196 k-points, bands at 178 k-points): 8 s on 16 vCPUs (AMD EPYC).", "BoltzTraP2, band interpolation and Boltzmann transport (4 atoms, 5 bands, 271 irreducible k-points): 12 s on 4 vCPUs (Intel Xeon).", "BoltzTraP2, band interpolation and search for valleys (4 atoms, 5 bands, 271 irreducible k-points): 9 s on 4 vCPUs (Intel Xeon).", "Together these used 4.5 vCPU-minutes."]}}